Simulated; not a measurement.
{"formula": "Ba3SiI2", "space_group": "Fddd", "property": "vacancy", "of": {"defect": "Ba vacancy", "site": ["Ba", "32h", 0.1099, 0.357, 0.2158], "charge": 0}, "method": {"name": "r²SCAN+rVV10 supercell, relaxed in a fixed cell", "program": "dft", "known_error": "In 25 pure metals the vacancy's energy was 0.3 eV from the measured one on average and up to 1.1 eV off, and five vacancies other than O's in compounds with a gap were 0.2 to 1.1 eV too low; no alloy or metallic compound was checked, and of magnetic compounds only two oxides, whose O vacancies were 0.3 and 0.9 eV too high."}, "notes": ["It is in a supercell of 72 atoms that repeats every 14.0 Å.", "In the compound the chemical potential of Ba is at most its element's, and wherever it is lower, the vacancy costs less by as much.", "Only the neutral defect was calculated, though in a crystal with a gap a charged one may cost less.", "An element's sites are numbered in the order in which the structure lists them.", "The values leave out spin–orbit coupling."], "caution": "The crystal's structure or ground state is in some doubt; see the notes after the results.", "values": {"formation_energy_with_its_atom_put_in_its_element_eV": 2.8, "the_same_with_no_atom_moved_eV": 3.03, "element_as": "bcc Ba (space group Im-3m)", "change_of_net_moment_muB": 0.0}, "structure": {"origin_choice": 2, "cell": {"a": 10.042, "b": 14.042, "c": 29.523}, "sites": [["Ba", "16e", 0.3347, 0.125, 0.125], ["Ba", "32h", 0.1099, 0.357, 0.2158], ["Si", "16g", 0.125, 0.125, 0.0408], ["I", "16g", 0.125, 0.125, 0.3789], ["I", "16g", 0.125, 0.125, 0.5479]], "relaxed_in": "r²SCAN+rVV10", "starting_structure": "a measured one from the Crystallography Open Database"}, "ground_state": {"method": "r²SCAN+rVV10", "program": "dft", "energy_above_hull_meV_per_atom": 0, "magnetic_order": "none"}, "notes_on_the_results": {"notes": ["Of the sites that DFT relaxed, the cheapest is Ba2.", "Relaxing moves the nearest atoms: 2 Si by 0.21 Å outwards on average; 4 I by 0.07 Å outwards on average.", "Some of its spins oppose each other, with up to 0.4 μB on one atom. The crystal's gap in r²SCAN+rVV10 is 0.28 eV, and the vacancy leaves no level deep in it, and no free electrons or holes.", "A learned potential (PET-OMat) gave DFT its first guesses, and found no other low minimum by pushing the atoms around this vacancy. Seven further starting structures for DFT had a new bond between two of the vacancy's anions. Those gave no clearly lower form. Also relaxed: Ba1, 0.03 eV higher (its largest move is Si's 0.21 Å).", "The remaining notes are on the crystal's structure and ground state.", "The ground state's band edges weren't searched for again with spin–orbit coupling, so its gap with that may be too wide.", "In r²SCAN+rVV10, a gap as narrow as this crystal's is often half the real one, or less."]}, "run_times": {"this_property": ["The learned potential PET-OMat, relaxations of a supercell with a vacancy (71 atoms, 2 defect positions): 62 s on 16 vCPUs (AMD EPYC).", "r²SCAN+rVV10 relaxation in a fixed cell, 28 runs (4 k-points): from 57 s (72 atoms, 4 steps) to 3.5 min (71 atoms, spin-polarised, 5 steps) on 16 vCPUs, summing to 59 min.", "r²SCAN+rVV10 single point, 41 runs: from 18 s (24 atoms, 81 k-points) to 8.1 min (71 atoms, 3×3×3 k-mesh, spin-polarised) on 16 vCPUs, summing to 76 min.", "r²SCAN+rVV10 single point (24 atoms, 12 k-points): 23 s on 4 vCPUs (AMD EPYC).", "Together these used 36 vCPU-hours.", "Its runs, timed or not, include those on the perfect crystal, but not any shared ones behind its element's energy."]}}